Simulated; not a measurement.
{"formula": "MgAu2Zn", "space_group": "P6_3/mmc", "property": "electric field gradients and quadrupole couplings", "method": {"name": "r²SCAN", "program": "dft", "known_error": "These runs use's own PAW data, which differ from the ground state's."}, "notes": ["The gradients are for atoms at rest. Vzz is the tensor's principal value of largest size. A coupling is the size of eQVzz/h, for the isotope's tabulated quadrupole moment Q (Stone, IAEA, INDC(NDS)-0833, 2021).", "Spin–orbit coupling is left out, which can move the gradients at and beside Au. In our tests it moved some heavy elements' by next to nothing, and Bi's in Bi₂Se₃ by over half."], "caution": "Some of these results are doubtful; see the notes after them.", "values": {"sites": {"Mg": {"Vzz_1e21_V_per_m2": -0.7, "asymmetry": 0.0, "isotope": "25Mg", "quadrupole_coupling_size_MHz": 3.38, "highest_NQR_line_MHz": 1.01}, "Au": {"Vzz_1e21_V_per_m2": -12.1, "asymmetry": 0.0, "Vzz_axis": "along c (along its bonds to Au and Mg)", "isotope": "197Au", "quadrupole_coupling_size_MHz": 160, "highest_NQR_line_MHz": 80.0}, "Zn": {"Vzz_1e21_V_per_m2": 7.58, "asymmetry": 0.0, "isotope": "67Zn", "quadrupole_coupling_size_MHz": 22.4, "highest_NQR_line_MHz": 6.71}}}, "structure": {"cell": {"a": 4.378, "c": 8.602}, "sites": [["Mg", "2c", "1/3", "2/3", 0.25], ["Au", "4f", "1/3", "2/3", 0.5888], ["Zn", "2a", 0, 0, 0]], "relaxed_in": "r²SCAN", "starting_structure": "a calculated one from the Open Quantum Materials Database"}, "ground_state": {"method": "r²SCAN", "program": "dft", "energy_above_hull_meV_per_atom": 0, "magnetic_order": "none"}, "notes_on_the_results": {"notes": ["At Au, a coarser mesh of k-points changes the gradient by 5%.", "By Löwdin's projections in the DFT code, Au's d orbitals hold 9.80 electrons, and dxy + dx²−y² − (dxz + dyz)/2 − dz² is −0.01, with z along the axis of Vzz. These counts move charge from anions to cations, so they compare only between sites with like neighbours, and to about 0.03 electron. A positive imbalance makes Vzz more positive, but uneven p orbitals, which aren't counted, often outweigh it.", "The gradient at Au is less sure than the known error says. Those of linear gold(I) were 11 to 38% too small, and those of square-planar gold(III) up to 1.9 mm/s off, most of all where the measured one is near zero.", "At Mg and Zn, a coarser mesh of k-points may change the gradient by up to a quarter, or by 0.04 × 10²¹ V/m² where it is small."]}, "run_times": {"this_property": ["r²SCAN single point with electric field gradients (8 atoms, 3,610 k-points): 35 s on 4 vCPUs (Intel Xeon).", "r²SCAN single point with electric field gradients on a coarser k-mesh as a check (8 atoms, 1,800 k-points): 47 s on 4 vCPUs (Intel Xeon).", "r²SCAN single point (8 atoms, 726 k-points): 16 s on 4 vCPUs (Intel Xeon).", "Together these used 6.5 vCPU-minutes."]}}